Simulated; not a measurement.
{"formula": "Sr3CaSb2", "space_group": "Ibam", "property": "magnetic ground state among collinear orders", "method": {"name": "r²SCAN+rVV10", "program": "dft", "known_error": "On metals with no moment on V to Ni or in an f shell in our tests, it told rightly whether a magnet has a net moment or is an antiferromagnet in 4 of 7, gave moments to 7 of 18 that have no magnetic order, and made weak magnets' moments several times too large. Its competing phases and elements may have used any of our builds. Put on one zero, their energies agreed within 0.13 meV per atom in nine of ten, but about one magnetic run in fifty ended in another state."}, "notes": ["The moments are spins alone, and a site's is that within a sphere whose radius is about 0.4 of its atom's shortest bond.", "A label such as Sr1 counts that element's sites, in the structure's order.", "The values with spin–orbit coupling rest on a further run, with no atom moved and the spins started along c. All the others leave it out.", "The polarisation is averaged over about 0.1 eV."], "caution": "Some of these results are doubtful; see the notes after them.", "structure": {"cell": {"a": 6.899, "b": 17.82, "c": 6.884}, "sites": [["Sr", "4a", 0, 0, 0.25], ["Sr", "8j", 0.2465, 0.3224, 0], ["Ca", "4b", 0.5, 0, 0.25], ["Sb", "8j", 0.2447, 0.6324, 0]], "relaxed_in": "r²SCAN+rVV10", "starting_structure": "a calculated one from the Alexandria database"}, "values": {"magnetic_order": "ferromagnetic", "kind_of_order_is_decided_in_this_method": false, "net_moment_μB_per_formula_unit": 2.0, "magnetisation_T": 0.11, "site_moments_μB": {"Sr1": 0.21, "Sr2": 0.11, "Ca": 0.26, "Sb": 0.03}, "spin_polarisation_at_fermi_level_percent": 87, "with_spin_orbit": {"sizes_of_spin_moments_μB": {"Sr": {"from": 0.1, "to": 0.21}, "Ca": 0.26}, "net_spin_moment_μB_per_formula_unit": 1.99}, "without_it_on_the_same_k_points": {"sizes_of_spin_moments_μB": {"Sr": {"from": 0.1, "to": 0.21}, "Ca": 0.26}, "net_spin_moment_μB_per_formula_unit": 1.99}, "list_of_orders": [{"order": "parallel spins", "energy_meV_per_magnetic_atom": 0}, {"order": "spins opposed in none of the Sr1–Sr1 pairs at 6.90 Å, none of the Ca–Ca pairs at 6.90 Å and all of the Ca–Sr1 pairs at 8.91 Å", "energy_meV_per_magnetic_atom": 0.8}, {"order": "spins opposed in all of the Ca–Ca pairs at 6.90 Å (no moment on Sr)", "energy_meV_per_magnetic_atom": 4.2}]}, "ground_state": {"method": "r²SCAN+rVV10", "program": "dft", "energy_above_hull_meV_per_atom": 74}, "notes_on_the_results": {"notes": ["By their coarse meshes of k-points, the list's energies can be several meV off.", "Another structure of this formula, one from Alexandria in space group Immm, lies 48 meV per atom below the crystal.", "The magnetic order is undecided, since the lowest states are too close to rank with confidence. One of them has opposed spins and no net moment, and the values are for another. DFT often gives a metal weak moments that the real one lacks, so this one's may not be real.", "This is the lowest state found from 19 collinear starts. The list's distances and energies, per magnetic atom, are from rougher runs with fewer k-points, on the structure relaxed from parallel spins. With the two compared states relaxed and with the full k-points, the best other state lies 0.5 meV per magnetic atom higher. Most of the moment lies outside the spheres of the atoms that count as magnetic, so these energies aren't couplings between those atoms' spins. The list leaves out further states, from +5.3 up. The atoms that count as magnetic here are 1/3 of the Sr and all of the Ca.", "The minority spin has a gap of 1.49 eV, with the Fermi level within 0.05 eV of its upper edge."]}}